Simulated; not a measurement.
{"formula": "CsRbTiO3", "space_group": "C2/c", "property": "refractive index and optical absorption", "method": {"name": "r²SCAN by independent particles, moved to HSE06's gap, without excitons, local fields, phonons or spin–orbit coupling", "program": "dft", "known_error": "In our tests on 54 crystals with direct gaps over 1.2 eV, it missed the refractive index measured below the gap by 3% on average, while Abbe numbers were about a quarter too high, and absorption near the edge was often only half the measured."}, "notes": ["The onsets share the error of HSE06's gap. In our tests on 35 oxides of early transition metals to which it gave over 4 eV, HSE06's gap was always wider than the measured one, mostly an edge of absorption, by 1.0 eV on average.", "The remaining notes are on the crystal's structure and ground state.", "In a wide-gap oxide of Ti, V, Nb, Ta, Mo or W, the gap in r²SCAN is typically 0 to 15% below the measured edge of absorption, by our tests."], "structure": {"cell": {"a": 6.567, "b": 12.661, "c": 5.633, "beta": 98.13}, "sites": [["Cs", "4e", 0, 0.2451, 0.25], ["Rb", "4e", 0, 0.588, 0.25], ["Ti", "4e", 0, 0.9557, 0.25], ["O", "4e", 0, 0.8154, 0.25], ["O", "8f", 0.1857, 0.023, 0.494]], "relaxed_in": "r²SCAN", "starting_structure": "a calculated one from the Alexandria database"}, "values": {"refractive_index_at_long_wavelengths": 1.82, "electronic_permittivity": 3.32, "refractive_index_at_589_nm": 1.85, "refractive_index_at_589_nm_by_polarisation": {"along a": 1.79, "perpendicular to the ab plane": 1.89, "along b": 1.89}, "birefringence_at_long_wavelengths": 0.091, "birefringence_at_589_nm": 0.097, "abbe_number": 35, "onset_of_direct_absorption_at_1_per_μm_eV": 5.38, "onset_above_band_gap_eV": 0.0, "onset_of_direct_absorption_at_10_per_μm_eV": 5.49, "direct_absorption_at_589_nm_per_μm": 0, "efficiency_of_an_ideal_solar_cell_0.5_μm_thick_by_direct_absorption_percent": 0.0}, "ground_state": {"method": "r²SCAN", "program": "dft", "energy_above_hull_meV_per_atom": 43, "magnetic_order": "none"}, "notes_on_the_results": {"notes": ["Every transition is moved up by 1.13 eV, which makes the least direct gap 5.38 eV, as in HSE06. That is also its band gap.", "The transition across r²SCAN's least direct gap, at Γ, is weak: its Kane energy 2|p|²/m is 0.55 eV, as a mean over polarisations. The first transition at that point whose mean Kane energy is 1 eV or more lies 1.55 eV higher.", "Some polarisation reaches 1 per μm at 5.38 eV, and at 5.61 eV all of them do, a spread of 0.23 eV. The first polarisation lies at 41° from c and the last along b, 90° apart.", "Up to 12 eV, the mean ε₂, smoothed by 0.1 eV, has peaks of 2.1 at 6.0 eV and 4.9 at 8.3 eV."]}, "run_times": {"this_property": ["HSE06 single point with band energies (12 atoms, 24 k-points, bands at 5 k-points): 25 s on 16 vCPUs (Intel Xeon).", "r²SCAN single point with independent-particle optics (12 atoms, 80 k-points, 104 bands, k·p interpolation between the k-points): 1.8 min on 4 vCPUs (Intel Xeon).", "r²SCAN single point with independent-particle optics (12 atoms, 80 k-points, 1 k-point for the optics, 35 empty bands): 38 s on 4 vCPUs (Intel Xeon).", "Together these used 17 vCPU-minutes."]}}